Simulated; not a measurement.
{"formula": "Rb3CaMn2F9", "space_group": "P-3m1", "property": "orbital make-up of the electronic states", "method": {"name": "r²SCAN+U (U = 1.7 eV on Mn), with Löwdin's projections of the states", "program": "our DFT code", "known_error": "In our tests on eleven compounds of Cr to Ni, VASP's U, which acts on other orbitals than our DFT code's, gave the d states 1 to 9 points more of the valence edge, in one made the lowest empty state another band's, and moved the d states' centre up by up to 0.4 eV and the anion's p down by up to 0.6 in the five where those were compared, while another choice of orbitals often changes a share by 10 to 60% of itself."}, "notes": ["Our DFT code projects the states on free atoms' orbitals, made orthogonal by Löwdin's method, and our own script averages over energy, so counts and shares are approximate.", "A shell's centre is the mean energy of the middle 80% of its filled states, over all its element's atoms, and its marks are the means around their 10% and 90% points. Its count includes its share of the bonds, so a formally empty shell has one too.", "What a shell has below the lowest energy that is counted, as in the 2s bands of N, O and F, is left out, so its count can be short.", "Energies are from the valence-band top, and states are counted down to −12 eV, or −17 for Rb 4p. A shell may have gaps between its marks, so its centre is a mean and needn't be a level. Weight in a distant band can pull a mark far out, and the centre too.", "The U lowers the filled states of the shell that it acts on and raises the empty ones, so these figures depend on its size.", "The shares of the highest filled and the lowest empty state are means over any states that are degenerate with them. Those within 0.3 eV can differ, since a flatter band nearby can outweigh that state.", "The empty d shell of Ca is projected on for the shares, and not for the counts.", "The d shell of Ca is wide enough to take in part of the neighbours' states, so its weight in the filled states can be too high.", "These states are calculated without spin–orbit coupling, which would split Rb 4p.", "The remaining notes are on the crystal's structure and ground state.", "In our tests on five chlorides and bromides, the gap in r²SCAN with a U was up to 1.5 eV too narrow. We have tested no fluoride, whose gap may be several eV too narrow.", "r²SCAN+U can choose the wrong magnetic order, or give one to a crystal that really has none."], "caution": "Some of these results are doubtful; see the notes after them.", "values": {"filled_shells": {"Rb 4p": {"electrons_per_atom": 6.0, "centre_eV": -9.64, "lower_mark_eV": -9.8, "upper_mark_eV": -9.5}, "Mn 3d": {"electrons_per_atom": 5.1, "centre_eV": -1.53, "lower_mark_eV": -4.7, "upper_mark_eV": 0.0}, "F 2p": {"electrons_per_atom": 5.8, "centre_eV": -3.83, "lower_mark_eV": -5.0, "upper_mark_eV": -2.9}}, "shares_within_0.3_eV_of_the_valence_band_top_percent": {"Mn 3d": 72, "F 2p": 25, "the rest": 3}, "shares_within_0.3_eV_of_the_conduction_band_bottom_percent": {"F 2p": 2, "the rest": 98}, "shares_of_the_highest_filled_state_percent": {"Mn 3d": 71, "F 2p": 26, "Ca 3d": 1, "the rest": 2}, "shares_of_the_lowest_empty_state_percent": {"F 2p": 1, "the rest": 99}}, "structure": {"cell": {"a": 6.091, "c": 7.469}, "sites": [["Rb", "1a", 0, 0, 0], ["Rb", "2d", "1/3", "2/3", 0.3289], ["Ca", "1b", 0, 0, 0.5], ["Mn", "2d", "1/3", "2/3", 0.8385], ["F", "3e", 0.5, 0, 0], ["F", "6i", 0.1712, 0.8288, 0.6736]], "relaxed_in": "r²SCAN+U (U = 1.7 eV on Mn)", "starting_structure": "a calculated one from the Alexandria database"}, "ground_state": {"method": "r²SCAN+U", "program": "our DFT code", "energy_above_hull_meV_per_atom": 1, "magnetic_order": "antiferromagnetic"}, "notes_on_the_results": {"notes": ["The highest energy at which Rb 4p holds most of the states is −9.43 eV, and the next band begins 3.65 eV above that.", "The rest of the states lies in shells that aren't named, such as most elements' outer s, or in no orbital, as between the atoms. At the conduction-band bottom it is so large that the named shells are a poor description. Most metals' empty p shells aren't projected on, so their neighbours' counts and shares take in part of that weight."]}, "run_times": {"this_property": ["Our DFT code, r²SCAN+U single point with density of states, 2 runs (15 atoms, 100 k-points, 968-point k-mesh for the density of states, spin-polarised): 88 to 95 s each on 16 vCPUs (Intel Xeon).", "Of these, the runs added for the analysis of the shells (methods run: r²SCAN+U) used 25 vCPU-minutes.", "Of these, the runs added for the analysis of the band edges (methods run: r²SCAN+U) used 23 vCPU-minutes.", "A calculation may also rest on runs that weren't added for it."]}}